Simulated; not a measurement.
{"material": "Hg₀.₁₈₇₅Mg₀.₈₁₂₅S/GaAs on GaAs(110)", "family": "junctions between semiconductors of different families", "design": {"substrate": "GaAs", "face": "110", "first": "Hg0.1875Mg0.8125S", "second": "GaAs"}, "junction": "Hg₀.₁₈₇₅Mg₀.₈₁₂₅S/GaAs on GaAs(110)", "substrate": "GaAs", "face": "110", "method": "VASP. Each layer is strained to the substrate's lattice and relaxed in r²SCAN+rVV10. Its band edges are HSE06's, plus the shift that spin–orbit coupling gives the valence edge in r²SCAN. A superlattice of the two, relaxed in r²SCAN, lines them up. An alloy's conduction edge is the centre of its lowest unfolded valley. Its valence edge comes from the centre of its cell's three top levels, split again by the standard three-band formula, with its parents' calculated splitting under this strain and the cell's own strength of spin–orbit coupling.", "check_against_measurements": {"summary": "Against 14 measured junctions between families, the barrier for holes missed by 0.38 eV on average and by up to 0.75. Ten have germanium or its tin alloy as one side, six of them from one laboratory, and all ten steps came out too large in size. Only two join a III–V to a II–VI, and both came out about 0.2 eV too small. The other two, with silicon and copper chloride, came out 0.6 eV too small, and silicon-rich layers were left out of these rules after that was seen. Ten were measured on (001), where the offset depends on the interface's make-up, and all were calculated on (110). Barriers for electrons missed by 0.34 on average, their changes were no better than predicting none, and the gaps weren't scored.", "properties": {"barrier for holes": {"bar": "missed, with values 0.38 eV off on average against a bar of 0.34, though its error in a change is 0.17 where predicting no change has 0.49", "least_change_taken_as_resolved": "0.65 eV"}}, "failed": {"barrier for electrons": "an error in a change of 0.34 eV, against a bar of 0.17 and 0.33 for predicting no change"}}, "limits": "The atoms are at rest and the interfaces abrupt. Each layer is taken as coherent and uniform, whether or not it could be grown so. This method's gaps are mostly too small, by up to about 0.3 eV in cubic III–V compounds, 0.5 in cubic II–VI ones and 0.9 in ZnO, so it can close a narrow gap that is really open. Real interfaces between families mix and dope each other, which is left out. Against the centre of the top levels in cells of 256 atoms, in r²SCAN without spin–orbit coupling, an alloy's valence edge was mostly within 0.04 eV, but up to 0.12 too low in alloys of very unlike anions, whose highest, partly localised level lay up to 0.18 above it. The small cell also mixes the valleys, so the conduction edge can lie 0.3 eV above the cell's lowest level, and is then uncertain by about 0.1.", "definition": "A barrier is the step in energy that a carrier meets in passing from the first layer into the second, as the mean of the superlattice's two interfaces. For electrons it is the second layer's conduction edge less the first's, and for holes the first layer's valence edge less the second's.", "barriers_eV": {"HSE06": {"electrons": 0.014, "holes": -1.833}, "HSE06 with spin–orbit coupling": {"electrons": 0.014, "holes": -1.916}}, "alignment_as_calculated": "of type II, with electrons in the first layer and holes in the second, whose edges lie 1.29 eV apart, though its smaller barrier is near enough to zero for the method's error to change the type", "first_layer": {"material": "Hg0.1875Mg0.8125S", "cell": "one special quasirandom structure of 32 atoms", "unstrained_a_by_Vegards_law_A": 5.696, "mean_strain_in_plane_percent": -0.79, "strain_along_growth_axis_percent": 0.63, "mean_tensile_stress_in_plane_GPa": -0.7, "mean_bond_lengths_A": {"Hg–S": 2.553, "Mg–S": 2.438}, "band_gap_eV": {"HSE06": 3.231, "HSE06 with spin–orbit coupling": 3.206}, "HSE06_valleys_above_conduction_edge_eV": {"Γ": [0.0], "X": [1.25, 1.25, 1.22], "Δ": [1.43, 1.43, 1.38], "L": [2.03, 2.04, 1.91, 1.91]}, "splitting_of_top_two_valence_bands_from_its_parents_under_this_strain_eV": 0.045, "small_cells_own_highest_level_above_the_valence_edge_eV": 0.172, "structure_before_relaxing": {"cell_A": [[7.992, 0.0, 0.0], [0.0, 11.302, 0.0], [0.0, 0.0, 8.094]], "symbols": ["Hg", "S", "Mg", "S", "Mg", "S", "Mg", "S", "Hg", "S", "Mg", "S", "Mg", "S", "Mg", "S", "Mg", "S", "Mg", "S", "Mg", "S", "Mg", "S", "Hg", "S", "Mg", "S", "Mg", "S", "Mg", "S"], "positions_A": [[0.0, 0.0, 1.012], [0.0, 1.413, 3.035], [1.998, 2.826, 3.035], [1.998, 4.238, 1.012], [0.0, 0.0, 5.059], [0.0, 1.413, 7.082], [1.998, 2.826, 7.082], [1.998, 4.238, 5.059], [0.0, 5.651, 1.012], [0.0, 7.064, 3.035], [1.998, 8.476, 3.035], [1.998, 9.889, 1.012], [0.0, 5.651, 5.059], [0.0, 7.064, 7.082], [1.998, 8.476, 7.082], [1.998, 9.889, 5.059], [3.996, 0.0, 1.012], [3.996, 1.413, 3.035], [5.994, 2.826, 3.035], [5.994, 4.238, 1.012], [3.996, 0.0, 5.059], [3.996, 1.413, 7.082], [5.994, 2.826, 7.082], [5.994, 4.238, 5.059], [3.996, 5.651, 1.012], [3.996, 7.064, 3.035], [5.994, 8.476, 3.035], [5.994, 9.889, 1.012], [3.996, 5.651, 5.059], [3.996, 7.064, 7.082], [5.994, 8.476, 7.082], [5.994, 9.889, 5.059]]}, "structure_after_relaxing": {"cell_A": [[7.992, 0.0, 0.0], [0.0, 11.302, 0.0], [0.0, 0.0, 8.106]], "symbols": ["Hg", "S", "Mg", "S", "Mg", "S", "Mg", "S", "Hg", "S", "Mg", "S", "Mg", "S", "Mg", "S", "Mg", "S", "Mg", "S", "Mg", "S", "Mg", "S", "Hg", "S", "Mg", "S", "Mg", "S", "Mg", "S"], "positions_A": [[-0.0, 0.01, 1.002], [-0.0, 1.445, 3.117], [2.005, 2.815, 3.068], [1.996, 4.106, 1.011], [-0.0, -0.025, 5.051], [0.0, 1.44, 6.995], [2.005, 2.808, 7.064], [2.001, 4.228, 5.068], [0.0, 5.702, 1.024], [0.0, 7.12, 3.141], [2.001, 8.505, 3.065], [2.081, 9.82, 1.014], [0.0, 5.628, 5.083], [-0.0, 7.124, 7.014], [2.001, 8.507, 7.068], [2.007, 9.909, 5.065], [3.996, 0.03, 1.032], [3.996, 1.398, 3.059], [5.987, 2.816, 3.069], [5.996, 4.106, 1.012], [3.996, 0.022, 5.079], [3.996, 1.392, 7.1], [5.987, 2.808, 7.064], [5.99, 4.228, 5.068], [3.996, 5.702, 0.997], [3.996, 7.108, 3.119], [5.991, 8.505, 3.065], [5.911, 9.82, 1.014], [3.996, 5.628, 5.05], [3.995, 7.11, 6.987], [5.99, 8.507, 7.068], [5.985, 9.909, 5.065]]}}, "second_layer": {"material": "GaAs", "cell": "four atoms", "unstrained_a_by_Vegards_law_A": 5.651, "mean_strain_in_plane_percent": 0.0, "strain_along_growth_axis_percent": -0.0, "mean_tensile_stress_in_plane_GPa": -0.0, "mean_bond_lengths_A": {"Ga–As": 2.447}, "band_gap_eV": {"HSE06": 1.412, "HSE06 with spin–orbit coupling": 1.304}, "HSE06_valleys_above_conduction_edge_eV": {"Γ": [-0.0], "L": [0.35, 0.35, 0.35, 0.35], "Δ": [0.62, 0.62, 0.62], "X": [0.65, 0.65, 0.65]}, "r2SCAN_splitting_of_top_two_valence_bands_eV": 0.0, "structure_before_relaxing": {"cell_A": [[3.996, 0.0, 0.0], [0.0, 5.651, 0.0], [0.0, 0.0, 3.996]], "symbols": ["Ga", "As", "Ga", "As"], "positions_A": [[0.0, 0.0, 0.999], [0.0, 1.413, 2.997], [1.998, 2.826, 2.997], [1.998, 4.238, 0.999]]}, "structure_after_relaxing": {"cell_A": [[3.996, 0.0, 0.0], [0.0, 5.651, 0.0], [0.0, 0.0, 3.996]], "symbols": ["Ga", "As", "Ga", "As"], "positions_A": [[0.0, 0.0, 0.999], [0.0, 1.413, 2.997], [1.998, 2.826, 2.997], [1.998, 4.238, 0.999]]}}, "superlattice_before_relaxing": {"cell_A": [[7.992, 0.0, 0.0], [0.0, 11.302, 0.0], [0.0, 0.0, 32.196]], "symbols": ["Hg", "S", "Mg", "S", "Mg", "S", "Mg", "S", "Hg", "S", "Mg", "S", "Mg", "S", "Mg", "S", "Mg", "S", "Mg", "S", "Mg", "S", "Mg", "S", "Hg", "S", "Mg", "S", "Mg", "S", "Mg", "S", "Hg", "S", "Mg", "S", "Mg", "S", "Mg", "S", "Hg", "S", "Mg", "S", "Mg", "S", "Mg", "S", "Mg", "S", "Mg", "S", "Mg", "S", "Mg", "S", "Hg", "S", "Mg", "S", "Mg", "S", "Mg", "S", "Ga", "As", "Ga", "As", "Ga", "As", "Ga", "As", "Ga", "As", "Ga", "As", "Ga", "As", "Ga", "As", "Ga", "As", "Ga", "As", "Ga", "As", "Ga", "As", "Ga", "As", "Ga", "As", "Ga", "As", "Ga", "As", "Ga", "As", "Ga", "As", "Ga", "As", "Ga", "As", "Ga", "As", "Ga", "As", "Ga", "As", "Ga", "As", "Ga", "As", "Ga", "As", "Ga", "As", "Ga", "As", "Ga", "As", "Ga", "As", "Ga", "As", "Ga", "As"], "positions_A": [[7.992, 0.01, 1.002], [7.992, 1.445, 3.117], [2.005, 2.815, 3.068], [1.996, 4.106, 1.011], [7.992, 11.277, 5.051], [0.0, 1.44, 6.995], [2.005, 2.808, 7.064], [2.001, 4.228, 5.068], [0.0, 5.702, 1.024], [0.0, 7.12, 3.141], [2.001, 8.505, 3.065], [2.081, 9.82, 1.014], [0.0, 5.628, 5.083], [7.991, 7.124, 7.014], [2.001, 8.507, 7.068], [2.007, 9.909, 5.065], [3.996, 0.03, 1.032], [3.996, 1.398, 3.059], [5.987, 2.816, 3.069], [5.996, 4.106, 1.012], [3.996, 0.022, 5.079], [3.996, 1.392, 7.1], [5.987, 2.808, 7.064], [5.99, 4.228, 5.068], [3.996, 5.702, 0.997], [3.996, 7.108, 3.119], [5.991, 8.505, 3.065], [5.911, 9.82, 1.014], [3.996, 5.628, 5.05], [3.995, 7.11, 6.987], [5.99, 8.507, 7.068], [5.985, 9.909, 5.065], [7.992, 0.01, 9.108], [7.992, 1.445, 11.223], [2.005, 2.815, 11.174], [1.996, 4.106, 9.118], [7.992, 11.277, 13.157], [0.0, 1.44, 15.101], [2.005, 2.808, 15.17], [2.001, 4.228, 13.174], [0.0, 5.702, 9.13], [0.0, 7.12, 11.247], [2.001, 8.505, 11.171], [2.081, 9.82, 9.12], [0.0, 5.628, 13.189], [7.991, 7.124, 15.12], [2.001, 8.507, 15.174], [2.007, 9.909, 13.171], [3.996, 0.03, 9.138], [3.996, 1.398, 11.165], [5.987, 2.816, 11.175], [5.996, 4.106, 9.118], [3.996, 0.022, 13.185], [3.996, 1.392, 15.206], [5.987, 2.808, 15.17], [5.99, 4.228, 13.175], [3.996, 5.702, 9.103], [3.996, 7.108, 11.225], [5.991, 8.505, 11.171], [5.911, 9.82, 9.12], [3.996, 5.628, 13.156], [3.995, 7.11, 15.093], [5.99, 8.507, 15.174], [5.985, 9.909, 13.171], [0.0, 0.0, 17.211], [0.0, 1.413, 19.209], [1.998, 2.826, 19.209], [1.998, 4.238, 17.211], [0.0, 0.0, 21.207], [0.0, 1.413, 23.205], [1.998, 2.826, 23.205], [1.998, 4.238, 21.207], [0.0, 0.0, 25.203], [0.0, 1.413, 27.201], [1.998, 2.826, 27.201], [1.998, 4.238, 25.203], [0.0, 0.0, 29.199], [0.0, 1.413, 31.197], [1.998, 2.826, 31.197], [1.998, 4.238, 29.199], [0.0, 5.651, 17.211], [0.0, 7.064, 19.209], [1.998, 8.476, 19.209], [1.998, 9.889, 17.211], [0.0, 5.651, 21.207], [0.0, 7.064, 23.205], [1.998, 8.476, 23.205], [1.998, 9.889, 21.207], [0.0, 5.651, 25.203], [0.0, 7.064, 27.201], [1.998, 8.476, 27.201], [1.998, 9.889, 25.203], [0.0, 5.651, 29.199], [0.0, 7.064, 31.197], [1.998, 8.476, 31.197], [1.998, 9.889, 29.199], [3.996, 0.0, 17.211], [3.996, 1.413, 19.209], [5.994, 2.826, 19.209], [5.994, 4.238, 17.211], [3.996, 0.0, 21.207], [3.996, 1.413, 23.205], [5.994, 2.826, 23.205], [5.994, 4.238, 21.207], [3.996, 0.0, 25.203], [3.996, 1.413, 27.201], [5.994, 2.826, 27.201], [5.994, 4.238, 25.203], [3.996, 0.0, 29.199], [3.996, 1.413, 31.197], [5.994, 2.826, 31.197], [5.994, 4.238, 29.199], [3.996, 5.651, 17.211], [3.996, 7.064, 19.209], [5.994, 8.476, 19.209], [5.994, 9.889, 17.211], [3.996, 5.651, 21.207], [3.996, 7.064, 23.205], [5.994, 8.476, 23.205], [5.994, 9.889, 21.207], [3.996, 5.651, 25.203], [3.996, 7.064, 27.201], [5.994, 8.476, 27.201], [5.994, 9.889, 25.203], [3.996, 5.651, 29.199], [3.996, 7.064, 31.197], [5.994, 8.476, 31.197], [5.994, 9.889, 29.199]]}, "superlattice_after_relaxing": {"cell_A": [[7.992, 0.0, 0.0], [0.0, 11.302, 0.0], [0.0, 0.0, 32.196]], "symbols": ["Hg", "S", "Mg", "S", "Mg", "S", "Mg", "S", "Hg", "S", "Mg", "S", "Mg", "S", "Mg", "S", "Mg", "S", "Mg", "S", "Mg", "S", "Mg", "S", "Hg", "S", "Mg", "S", "Mg", "S", "Mg", "S", "Hg", "S", "Mg", "S", "Mg", "S", "Mg", "S", "Hg", "S", "Mg", "S", "Mg", "S", "Mg", "S", "Mg", "S", "Mg", "S", "Mg", "S", "Mg", "S", "Hg", "S", "Mg", "S", "Mg", "S", "Mg", "S", "Ga", "As", "Ga", "As", "Ga", "As", "Ga", "As", "Ga", "As", "Ga", "As", "Ga", "As", "Ga", "As", "Ga", "As", "Ga", "As", "Ga", "As", "Ga", "As", "Ga", "As", "Ga", "As", "Ga", "As", "Ga", "As", "Ga", "As", "Ga", "As", "Ga", "As", "Ga", "As", "Ga", "As", "Ga", "As", "Ga", "As", "Ga", "As", "Ga", "As", "Ga", "As", "Ga", "As", "Ga", "As", "Ga", "As", "Ga", "As", "Ga", "As", "Ga", "As"], "positions_A": [[7.992, 0.102, 0.893], [7.992, 1.295, 3.196], [2.005, 2.651, 3.085], [1.999, 4.018, 1.046], [7.992, 11.115, 5.103], [-0.0, 1.285, 7.043], [2.015, 2.646, 7.068], [2.008, 4.068, 5.085], [-0.0, 5.704, 0.906], [-0.0, 6.941, 3.194], [1.992, 8.31, 3.091], [2.033, 9.711, 1.049], [-0.0, 5.456, 5.109], [7.992, 6.953, 7.045], [2.002, 8.336, 7.078], [2.003, 9.741, 5.081], [3.996, -0.123, 1.104], [3.996, 1.238, 3.121], [5.987, 2.651, 3.085], [5.993, 4.018, 1.046], [3.996, -0.165, 5.115], [3.996, 1.223, 7.122], [5.976, 2.646, 7.068], [5.984, 4.068, 5.085], [3.996, 5.712, 0.911], [3.996, 6.952, 3.19], [6.0, 8.31, 3.091], [5.959, 9.711, 1.048], [3.996, 5.471, 5.101], [3.996, 6.943, 7.043], [5.99, 8.336, 7.078], [5.989, 9.741, 5.081], [7.992, -0.138, 9.16], [7.992, 1.284, 11.295], [2.015, 2.64, 11.172], [1.998, 3.933, 9.129], [7.992, 11.118, 13.231], [0.0, 1.289, 15.211], [1.999, 2.709, 15.158], [2.002, 4.078, 13.142], [-0.0, 5.53, 9.156], [-0.0, 6.961, 11.275], [2.003, 8.335, 11.159], [2.078, 9.657, 9.127], [0.0, 5.466, 13.202], [7.992, 6.928, 15.197], [1.997, 8.354, 15.156], [2.0, 9.739, 13.155], [3.996, -0.142, 9.146], [3.996, 1.215, 11.187], [5.977, 2.64, 11.172], [5.993, 3.933, 9.129], [3.996, -0.172, 13.196], [3.996, 1.284, 15.194], [5.993, 2.709, 15.158], [5.99, 4.078, 13.142], [3.996, 5.535, 9.159], [3.996, 6.947, 11.289], [5.989, 8.335, 11.159], [5.914, 9.657, 9.127], [3.996, 5.468, 13.22], [3.996, 6.933, 15.207], [5.995, 8.354, 15.156], [5.992, 9.739, 13.155], [0.0, 0.063, 17.256], [0.0, 1.581, 19.173], [1.998, 3.001, 19.192], [1.998, 4.335, 17.162], [0.0, 0.158, 21.168], [0.0, 1.571, 23.17], [1.998, 2.983, 23.199], [1.998, 4.395, 21.202], [0.0, 0.161, 25.164], [0.0, 1.581, 27.155], [1.999, 2.992, 27.208], [1.998, 4.398, 25.201], [-0.0, 0.16, 29.135], [-0.0, 1.615, 31.074], [2.053, 2.919, 31.191], [2.005, 4.4, 29.229], [0.0, 5.713, 17.252], [0.0, 7.233, 19.171], [1.998, 8.654, 19.191], [1.997, 9.985, 17.159], [0.0, 5.809, 21.167], [0.0, 7.222, 23.172], [1.998, 8.635, 23.197], [1.998, 10.047, 21.201], [0.0, 5.81, 25.167], [-0.0, 7.22, 27.167], [1.997, 8.637, 27.204], [1.997, 10.048, 25.201], [-0.0, 5.804, 29.155], [-0.0, 7.257, 31.108], [2.003, 8.622, 31.177], [2.006, 10.071, 29.204], [3.996, 0.06, 17.249], [3.996, 1.58, 19.17], [5.994, 3.001, 19.192], [5.993, 4.335, 17.162], [3.996, 0.158, 21.17], [3.996, 1.569, 23.179], [5.993, 2.983, 23.199], [5.993, 4.395, 21.202], [3.996, 0.16, 25.18], [3.996, 1.58, 27.177], [5.993, 2.992, 27.208], [5.994, 4.398, 25.201], [3.996, 0.202, 29.19], [3.996, 1.475, 31.25], [5.939, 2.919, 31.192], [5.987, 4.4, 29.229], [3.996, 5.714, 17.256], [3.996, 7.233, 19.173], [5.993, 8.654, 19.191], [5.995, 9.985, 17.159], [3.996, 5.808, 21.167], [3.996, 7.223, 23.169], [5.994, 8.635, 23.197], [5.994, 10.047, 21.201], [3.996, 5.809, 25.161], [3.996, 7.228, 27.153], [5.995, 8.637, 27.204], [5.995, 10.048, 25.201], [3.996, 5.811, 29.131], [3.996, 7.243, 31.094], [5.988, 8.622, 31.177], [5.985, 10.071, 29.204]]}, "run_times": ["r²SCAN+rVV10 relaxation of a strained layer in VASP, 2 runs (4 to 32 atoms): 31 to 3,269 s each on 16 vCPUs (AMD EPYC).", "r²SCAN and HSE06 levels of a strained layer in VASP, 2 runs (4 to 32 atoms): 118 to 2,146 s each on 16 vCPUs (AMD EPYC).", "r²SCAN levels of a strained layer, without and with spin–orbit coupling, in VASP, 2 runs (4 to 32 atoms): 30 to 506 s each on 16 vCPUs (AMD EPYC).", "r²SCAN relaxation of the superlattice in VASP (128 atoms): 3,567 s on 60 vCPUs (Intel Xeon)."]}